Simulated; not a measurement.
{"formula": "Mn3Ir", "space_group": "Pm-3m", "property": "an error bar on a formation energy", "method": {"name": "BEEF-vdW's ensemble, starting from the crystal as relaxed in r²SCAN", "program": "VASP 6.6.1", "settings": {"compare": "elements"}, "run_in": "BEEF-vdW", "as_run": ["Energies in BEEF-vdW, by VASP. Each spread is one standard deviation over its ensemble of functionals, with the structures and densities held.", "The crystal was relaxed again in BEEF-vdW, from its ground state's magnetic order, and its volume fell by 2.2%."], "by_quantity": ["formation energy: BEEF-vdW, with its ensemble's spread"], "in_general": "The crystal, its elements and competing phases are relaxed in BEEF-vdW, which has an ensemble of variants (Wellendorff et al., 2012). All variants are GGAs with the same dispersion, so their spread misses shared errors. Of our 124 nonmagnetic compounds, 65% had a measured enthalpy within one spread. BEEF-vdW's formation enthalpies averaged 0.18 eV per atom too shallow for insulators, 0.12 for carbides, nitrides and borides, and about right for intermetallics. VASP gives the energies, their parts, forces and stresses, and ASE makes the ensemble's members from the parts. Our own scripts step the structures to their minima, take differences between phases, and work out the members' spread and shares."}, "notes": ["Energies in BEEF-vdW, by VASP. Each spread is one standard deviation over its ensemble of functionals, with the structures and densities held.", "It wasn't set against any competing phase.", "All the ensemble's functionals are GGAs, so its spread leaves out what a U or exact exchange would do to d or f electrons with moments. Our 124 test compounds had no moments."], "structure": {"cell": {"a": 3.817}, "sites": [["Mn", "3c", 0, 0.5, 0.5], ["Ir", "1a", 0, 0, 0]], "relaxed_in": "r²SCAN", "starting_structure": "a calculated one from the Alexandria database"}, "values": {"formation_energy_in_BEEF-vdW_in_eV_per_atom": -0.223, "spread_of_the_formation_energy_over_BEEF-vdW's_ensemble_in_eV_per_atom": 0.165}, "notes_on_the_results": {"notes": ["The crystal was relaxed again in BEEF-vdW, from its ground state's magnetic order, and its volume fell by 2.2%.", "Formation energy: −0.223 eV per atom, with a spread of 0.165, from α-Mn (space group I-43m, taken as ferrimagnetic, unlike the real metal) and fcc Ir (space group Fm-3m)."], "on_the_method": {"uncertainty_of_the_calculation": {"formation energy": "0.17 eV per atom"}}}, "run_times": {"this_calculation": ["VASP, BEEF-vdW single point (4 atoms, 5×5×5 k-mesh, spin-polarised, light settings): 33 s on 16 vCPUs (AMD EPYC).", "The learned potential PET-OMat, finite-difference Hessian to precondition DFT's relaxation, 2 runs (4 atoms): 8 to 11 s each on 4 vCPUs (Intel Xeon).", "VASP, BEEF-vdW relaxation, 2 runs (4 atoms, spin-polarised, 4 steps): 3.8 min (360 k-points) and 14 min (1,960 k-points) on 16 vCPUs (AMD EPYC).", "VASP, BEEF-vdW single point with its error ensemble, 2 runs: 21 s (1 atom, 19×19×19 k-mesh) and 3.9 min (4 atoms, 1,960 k-points, spin-polarised) on 16 vCPUs (AMD EPYC).", "VASP, BEEF-vdW single point with its error ensemble (29 atoms, 6×6×6 k-mesh, spin-polarised): 30 min on 32 vCPUs (AMD EPYC).", "Together these used 22 vCPU-hours."]}}